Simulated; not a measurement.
{"formula": "SrSe2O5", "space_group": "P-1", "property": "infrared spectrum", "method": {"name": "r²SCAN, from the harmonic vibrations at Γ and the Born charges", "program": "dft", "known_error": "In our tests of r²SCAN on 200 measured infrared and Raman lines of 41 crystals, half of the frequencies were within 1.6% and nine in ten within 7%, soft ones worst, but no intensity was compared with a measurement."}, "notes": ["By symmetry, the optical modes are 48Ag, seen in Raman spectra alone; and 45Au, seen in infrared spectra alone.", "Only a few kinds of bond are examined in naming a mode's motion, so it may also stretch others.", "The lines are at their harmonic, transverse frequencies. Stability away from Γ wasn't calculated. Intensities are areas, averaged over directions and for a mole of the formula as it's written. A relative one has the largest as 100, and is null where symmetry forbids the line. Only the main shares of the kinetic energy are given.", "The remaining notes are on the crystal's structure and ground state.", "The gap in r²SCAN is typically 20 to 30% too narrow, by our tests."], "structure": {"cell": {"a": 6.932, "b": 6.993, "c": 10.909, "alpha": 85.22, "beta": 81.45, "gamma": 79.67}, "sites": [["Sr", "2i", 0.1838, 0.1081, 0.2567], ["Sr", "2i", 0.3058, 0.142, 0.6079], ["Se", "2i", 0.0826, 0.6645, 0.1211], ["Se", "2i", 0.1987, 0.6607, 0.4589], ["Se", "2i", 0.3743, 0.2306, 0.9331], ["Se", "2i", 0.3822, 0.6654, 0.714], ["O", "2i", 0.0321, 0.2754, 0.4726], ["O", "2i", 0.038, 0.7887, 0.2513], ["O", "2i", 0.1629, 0.402, 0.877], ["O", "2i", 0.1852, 0.8385, 0.7339], ["O", "2i", 0.1973, 0.4472, 0.1645], ["O", "2i", 0.2598, 0.0683, 0.0199], ["O", "2i", 0.2928, 0.8673, 0.4459], ["O", "2i", 0.3163, 0.528, 0.5956], ["O", "2i", 0.4495, 0.212, 0.3691], ["O", "2i", 0.4696, 0.1297, 0.7991]], "relaxed_in": "r²SCAN", "starting_structure": "a calculated one from the Materials Project"}, "values": {"infrared_active_lines": 45, "strongest_line_cm-1": 781, "its_intensity_km_per_mol": 637, "total_intensity_km_per_mol": 3855, "highest_polar_longitudinal_frequency_cm-1": 908, "lines": [{"frequency_cm-1": 54, "symmetry": "Ag", "relative_intensity": null, "raman_active": true, "kinetic_energy": "Se 43%, Sr 32%, O 25%"}, {"frequency_cm-1": 60, "symmetry": "Ag", "relative_intensity": null, "raman_active": true, "kinetic_energy": "Se 65%, O 24%", "motion": "shifts Se₂O₅ groups"}, {"frequency_cm-1": 63, "symmetry": "Au", "relative_intensity": 0, "raman_active": false, "kinetic_energy": "Se 59%, O 32%", "motion": "shifts Se₂O₅ groups"}, {"frequency_cm-1": 70, "symmetry": "Au", "relative_intensity": 2, "raman_active": false, "kinetic_energy": "Se 64%, O 23%", "motion": "shifts Se₂O₅ groups"}, {"frequency_cm-1": 72, "symmetry": "Ag", "relative_intensity": null, "raman_active": true, "kinetic_energy": "Se 62%, O 32%"}, {"frequency_cm-1": 77, "symmetry": "Ag", "relative_intensity": null, "raman_active": true, "kinetic_energy": "Se 61%, O 27%"}, {"frequency_cm-1": 84, "symmetry": "Au", "relative_intensity": 0, "raman_active": false, "kinetic_energy": "Se 49%, O 34%, Sr 18%"}, {"frequency_cm-1": 84, "symmetry": "Ag", "relative_intensity": null, "raman_active": true, "kinetic_energy": "Sr 40%, Se 37%, O 22%"}, {"frequency_cm-1": 88, "symmetry": "Ag", "relative_intensity": null, "raman_active": true, "kinetic_energy": "Se 45%, Sr 29%, O 26%"}, {"frequency_cm-1": 91, "symmetry": "Au", "relative_intensity": 1, "raman_active": false, "kinetic_energy": "Se 50%, Sr 28%, O 23%"}, {"frequency_cm-1": 94, "symmetry": "Ag", "relative_intensity": null, "raman_active": true, "kinetic_energy": "Se 42%, Sr 35%, O 23%"}, {"frequency_cm-1": 100, "symmetry": "Ag", "relative_intensity": null, "raman_active": true, "kinetic_energy": "Sr 40%, Se 40%, O 19%"}, {"frequency_cm-1": 101, "symmetry": "Au", "relative_intensity": 4, "raman_active": false, "kinetic_energy": "O 39%, Sr 37%, Se 24%"}, {"frequency_cm-1": 105, "symmetry": "Au", "relative_intensity": 2, "raman_active": false, "kinetic_energy": "Se 42%, Sr 36%, O 22%"}, {"frequency_cm-1": 112, "symmetry": "Ag", "relative_intensity": null, "raman_active": true, "kinetic_energy": "Sr 52%, Se 29%, O 19%"}, {"frequency_cm-1": 115, "symmetry": "Au", "relative_intensity": 3, "raman_active": false, "kinetic_energy": "Se 47%, O 43%", "motion": "turns Se₂O₅ groups"}, {"frequency_cm-1": 116, "symmetry": "Au", "relative_intensity": 0, "raman_active": false, "kinetic_energy": "Sr 49%, O 27%, Se 25%"}, {"frequency_cm-1": 118, "symmetry": "Ag", "relative_intensity": null, "raman_active": true, "kinetic_energy": "Se 49%, O 42%", "motion": "turns Se₂O₅ groups"}, {"frequency_cm-1": 123, "symmetry": "Au", "relative_intensity": 2, "raman_active": false, "kinetic_energy": "Se 47%, O 37%, Sr 16%"}, {"frequency_cm-1": 127, "symmetry": "Ag", "relative_intensity": null, "raman_active": true, "kinetic_energy": "O 54%, Sr 30%, Se 16%"}, {"frequency_cm-1": 129, "symmetry": "Ag", "relative_intensity": null, "raman_active": true, "kinetic_energy": "O 48%, Se 41%"}, {"frequency_cm-1": 132, "symmetry": "Au", "relative_intensity": 5, "raman_active": false, "kinetic_energy": "O 43%, Se 38%, Sr 19%"}, {"frequency_cm-1": 140, "symmetry": "Ag", "relative_intensity": null, "raman_active": true, "kinetic_energy": "Se 36%, O 35%, Sr 29%"}, {"frequency_cm-1": 144, "symmetry": "Ag", "relative_intensity": null, "raman_active": true, "kinetic_energy": "Se 41%, O 33%, Sr 26%"}, {"frequency_cm-1": 144, "symmetry": "Au", "relative_intensity": 8, "raman_active": false, "kinetic_energy": "Sr 60%, O 25%, Se 15%"}, {"frequency_cm-1": 148, "symmetry": "Au", "relative_intensity": 3, "raman_active": false, "kinetic_energy": "Sr 38%, O 37%, Se 25%"}, {"frequency_cm-1": 153, "symmetry": "Ag", "relative_intensity": null, "raman_active": true, "kinetic_energy": "Sr 46%, Se 30%, O 24%"}, {"frequency_cm-1": 153, "symmetry": "Au", "relative_intensity": 5, "raman_active": false, "kinetic_energy": "O 48%, Sr 34%, Se 18%"}, {"frequency_cm-1": 156, "symmetry": "Ag", "relative_intensity": null, "raman_active": true, "kinetic_energy": "O 41%, Se 32%, Sr 26%"}, {"frequency_cm-1": 162, "symmetry": "Ag", "relative_intensity": null, "raman_active": true, "kinetic_energy": "O 66%, Se 17%, Sr 16%"}, {"frequency_cm-1": 162, "symmetry": "Au", "relative_intensity": 10, "raman_active": false, "kinetic_energy": "Sr 47%, O 28%, Se 25%"}, {"frequency_cm-1": 167, "symmetry": "Ag", "relative_intensity": null, "raman_active": true, "kinetic_energy": "O 47%, Sr 37%, Se 16%"}, {"frequency_cm-1": 169, "symmetry": "Au", "relative_intensity": 5, "raman_active": false, "kinetic_energy": "O 65%, Sr 18%, Se 17%"}, {"frequency_cm-1": 174, "symmetry": "Ag", "relative_intensity": null, "raman_active": true, "kinetic_energy": "Sr 45%, O 31%, Se 23%"}, {"frequency_cm-1": 177, "symmetry": "Au", "relative_intensity": 6, "raman_active": false, "kinetic_energy": "O 49%, Sr 27%, Se 24%"}, {"frequency_cm-1": 178, "symmetry": "Ag", "relative_intensity": null, "raman_active": true, "kinetic_energy": "O 76%, Se 18%"}, {"frequency_cm-1": 178, "symmetry": "Au", "relative_intensity": 6, "raman_active": false, "kinetic_energy": "O 68%, Se 18%"}, {"frequency_cm-1": 187, "symmetry": "Ag", "relative_intensity": null, "raman_active": true, "kinetic_energy": "O 60%, Sr 24%, Se 17%", "motion": "bends Se₂O₅ groups"}, {"frequency_cm-1": 189, "symmetry": "Au", "relative_intensity": 2, "raman_active": false, "kinetic_energy": "O 69%, Se 22%", "motion": "bends Se₂O₅ groups"}, {"frequency_cm-1": 196, "symmetry": "Au", "relative_intensity": 1, "raman_active": false, "kinetic_energy": "O 85%", "motion": "bends Se₂O₅ groups"}, {"frequency_cm-1": 201, "symmetry": "Ag", "relative_intensity": null, "raman_active": true, "kinetic_energy": "O 68%, Se 17%", "motion": "bends Se₂O₅ groups"}, {"frequency_cm-1": 205, "symmetry": "Au", "relative_intensity": 0, "raman_active": false, "kinetic_energy": "O 63%, Sr 19%, Se 18%", "motion": "bends Se₂O₅ groups"}, {"frequency_cm-1": 216, "symmetry": "Ag", "relative_intensity": null, "raman_active": true, "kinetic_energy": "O 73%, Se 18%", "motion": "bends Se₂O₅ groups"}, {"frequency_cm-1": 225, "symmetry": "Au", "relative_intensity": 8, "raman_active": false, "kinetic_energy": "O 74%, Se 21%", "motion": "bends Se₂O₅ groups"}, {"frequency_cm-1": 235, "symmetry": "Ag", "relative_intensity": null, "raman_active": true, "kinetic_energy": "O 80%, Se 18%", "motion": "bends Se₂O₅ groups"}, {"frequency_cm-1": 235, "symmetry": "Au", "relative_intensity": 0, "raman_active": false, "kinetic_energy": "O 73%, Se 25%", "motion": "bends Se₂O₅ groups"}, {"frequency_cm-1": 243, "symmetry": "Ag", "relative_intensity": null, "raman_active": true, "kinetic_energy": "O 66%, Se 32%", "motion": "bends Se₂O₅ groups"}, {"frequency_cm-1": 277, "symmetry": "Ag", "relative_intensity": null, "raman_active": true, "kinetic_energy": "O 89%", "motion": "bends Se₂O₅ groups"}, {"frequency_cm-1": 279, "symmetry": "Au", "relative_intensity": 0, "raman_active": false, "kinetic_energy": "O 86%", "motion": "bends Se₂O₅ groups"}, {"frequency_cm-1": 284, "symmetry": "Ag", "relative_intensity": null, "raman_active": true, "kinetic_energy": "O 76%, Se 23%", "motion": "bends Se₂O₅ groups"}, {"frequency_cm-1": 287, "symmetry": "Au", "relative_intensity": 4, "raman_active": false, "kinetic_energy": "O 58%, Se 42%", "motion": "bends Se₂O₅ groups"}, {"frequency_cm-1": 290, "symmetry": "Ag", "relative_intensity": null, "raman_active": true, "kinetic_energy": "O 87%", "motion": "bends Se₂O₅ groups"}, {"frequency_cm-1": 294, "symmetry": "Au", "relative_intensity": 2, "raman_active": false, "kinetic_energy": "O 87%", "motion": "bends Se₂O₅ groups"}, {"frequency_cm-1": 306, "symmetry": "Au", "relative_intensity": 30, "raman_active": false, "kinetic_energy": "O 87%", "motion": "bends Se₂O₅ groups"}, {"frequency_cm-1": 320, "symmetry": "Ag", "relative_intensity": null, "raman_active": true, "kinetic_energy": "O 88%", "motion": "bends Se₂O₅ groups"}, {"frequency_cm-1": 352, "symmetry": "Au", "relative_intensity": 5, "raman_active": false, "kinetic_energy": "O 91%", "motion": "bends Se₂O₅ groups"}, {"frequency_cm-1": 365, "symmetry": "Au", "relative_intensity": 28, "raman_active": false, "kinetic_energy": "O 77%, Se 23%", "motion": "bends Se₂O₅ groups"}, {"frequency_cm-1": 366, "symmetry": "Ag", "relative_intensity": null, "raman_active": true, "kinetic_energy": "O 84%, Se 16%", "motion": "bends Se₂O₅ groups"}, {"frequency_cm-1": 368, "symmetry": "Ag", "relative_intensity": null, "raman_active": true, "kinetic_energy": "O 85%", "motion": "bends Se₂O₅ groups"}, {"frequency_cm-1": 373, "symmetry": "Au", "relative_intensity": 2, "raman_active": false, "kinetic_energy": "O 85%", "motion": "bends Se₂O₅ groups"}, {"frequency_cm-1": 380, "symmetry": "Ag", "relative_intensity": null, "raman_active": true, "kinetic_energy": "O 78%, Se 21%", "motion": "bends Se₂O₅ groups"}, {"frequency_cm-1": 385, "symmetry": "Au", "relative_intensity": 18, "raman_active": false, "kinetic_energy": "O 83%, Se 17%", "motion": "bends Se₂O₅ groups"}, {"frequency_cm-1": 391, "symmetry": "Ag", "relative_intensity": null, "raman_active": true, "kinetic_energy": "O 75%, Se 24%", "motion": "bends Se₂O₅ groups"}, {"frequency_cm-1": 406, "symmetry": "Au", "relative_intensity": 12, "raman_active": false, "kinetic_energy": "O 81%, Se 19%", "motion": "bends Se₂O₅ groups"}, {"frequency_cm-1": 410, "symmetry": "Ag", "relative_intensity": null, "raman_active": true, "kinetic_energy": "O 92%", "motion": "bends Se₂O₅ groups"}, {"frequency_cm-1": 416, "symmetry": "Ag", "relative_intensity": null, "raman_active": true, "kinetic_energy": "O 82%, Se 17%", "motion": "bends Se₂O₅ groups"}, {"frequency_cm-1": 418, "symmetry": "Au", "relative_intensity": 3, "raman_active": false, "kinetic_energy": "O 81%, Se 19%", "motion": "bends Se₂O₅ groups"}, {"frequency_cm-1": 426, "symmetry": "Au", "relative_intensity": 2, "raman_active": false, "kinetic_energy": "O 83%, Se 17%", "motion": "bends Se₂O₅ groups"}, {"frequency_cm-1": 429, "symmetry": "Ag", "relative_intensity": null, "raman_active": true, "kinetic_energy": "O 86%", "motion": "bends Se₂O₅ groups"}, {"frequency_cm-1": 486, "symmetry": "Au", "relative_intensity": 53, "raman_active": false, "kinetic_energy": "O 86%", "motion": "stretches Se–O antisymmetrically"}, {"frequency_cm-1": 488, "symmetry": "Ag", "relative_intensity": null, "raman_active": true, "kinetic_energy": "O 82%, Se 17%", "motion": "bends Se₂O₅ groups"}, {"frequency_cm-1": 505, "symmetry": "Au", "relative_intensity": 2, "raman_active": false, "kinetic_energy": "O 87%", "motion": "stretches Se–O"}, {"frequency_cm-1": 505, "symmetry": "Ag", "relative_intensity": null, "raman_active": true, "kinetic_energy": "O 83%, Se 17%", "motion": "stretches Se–O"}, {"frequency_cm-1": 518, "symmetry": "Ag", "relative_intensity": null, "raman_active": true, "kinetic_energy": "O 90%", "motion": "stretches Se–O antisymmetrically"}, {"frequency_cm-1": 520, "symmetry": "Au", "relative_intensity": 74, "raman_active": false, "kinetic_energy": "O 86%", "motion": "stretches Se–O"}, {"frequency_cm-1": 532, "symmetry": "Ag", "relative_intensity": null, "raman_active": true, "kinetic_energy": "O 88%", "motion": "stretches Se–O"}, {"frequency_cm-1": 537, "symmetry": "Au", "relative_intensity": 24, "raman_active": false, "kinetic_energy": "O 90%", "motion": "stretches Se–O"}, {"frequency_cm-1": 768, "symmetry": "Au", "relative_intensity": 69, "raman_active": false, "kinetic_energy": "O 82%, Se 18%", "motion": "stretches Se–O antisymmetrically"}, {"frequency_cm-1": 772, "symmetry": "Ag", "relative_intensity": null, "raman_active": true, "kinetic_energy": "O 82%, Se 18%", "motion": "stretches Se–O"}, {"frequency_cm-1": 781, "symmetry": "Au", "relative_intensity": 100, "raman_active": false, "kinetic_energy": "O 81%, Se 19%", "motion": "stretches Se–O antisymmetrically"}, {"frequency_cm-1": 782, "symmetry": "Ag", "relative_intensity": null, "raman_active": true, "kinetic_energy": "O 81%, Se 19%", "motion": "stretches Se–O antisymmetrically"}, {"frequency_cm-1": 795, "symmetry": "Ag", "relative_intensity": null, "raman_active": true, "kinetic_energy": "O 80%, Se 20%", "motion": "stretches Se–O antisymmetrically"}, {"frequency_cm-1": 800, "symmetry": "Au", "relative_intensity": 1, "raman_active": false, "kinetic_energy": "O 84%, Se 16%", "motion": "stretches Se–O"}, {"frequency_cm-1": 829, "symmetry": "Ag", "relative_intensity": null, "raman_active": true, "kinetic_energy": "O 80%, Se 20%", "motion": "stretches Se–O antisymmetrically"}, {"frequency_cm-1": 832, "symmetry": "Au", "relative_intensity": 40, "raman_active": false, "kinetic_energy": "O 82%, Se 18%", "motion": "stretches Se–O"}, {"frequency_cm-1": 845, "symmetry": "Ag", "relative_intensity": null, "raman_active": true, "kinetic_energy": "O 88%", "motion": "stretches Se–O"}, {"frequency_cm-1": 853, "symmetry": "Au", "relative_intensity": 5, "raman_active": false, "kinetic_energy": "O 86%", "motion": "stretches Se–O"}, {"frequency_cm-1": 859, "symmetry": "Ag", "relative_intensity": null, "raman_active": true, "kinetic_energy": "O 87%", "motion": "stretches Se–O symmetrically"}, {"frequency_cm-1": 867, "symmetry": "Au", "relative_intensity": 18, "raman_active": false, "kinetic_energy": "O 85%", "motion": "stretches Se–O"}, {"frequency_cm-1": 875, "symmetry": "Au", "relative_intensity": 14, "raman_active": false, "kinetic_energy": "O 87%", "motion": "stretches Se–O"}, {"frequency_cm-1": 882, "symmetry": "Ag", "relative_intensity": null, "raman_active": true, "kinetic_energy": "O 86%", "motion": "stretches Se–O"}, {"frequency_cm-1": 883, "symmetry": "Ag", "relative_intensity": null, "raman_active": true, "kinetic_energy": "O 87%", "motion": "stretches Se–O symmetrically"}, {"frequency_cm-1": 885, "symmetry": "Au", "relative_intensity": 23, "raman_active": false, "kinetic_energy": "O 87%", "motion": "stretches Se–O"}]}, "ground_state": {"method": "r²SCAN", "program": "dft", "energy_above_hull_meV_per_atom": 0, "magnetic_order": "none"}, "notes_on_the_results": {"notes": ["The Born charges, as means over directions and each element's atoms, are 2.66 for Sr, 2.64 for Se and −1.59 for O. A line's dipole needn't follow from the mean Born charges, since their principal values run from 1.25 to 3.85 for Se and from −3.45 to −0.70 for O."]}, "run_times": {"this_property": ["r²SCAN DFPT Γ-point phonons, permittivity and Born charges with their ground state (32 atoms, 24 k-points, further k-points of its own for the field's response): 2.3 min on 16 vCPUs (AMD EPYC)."]}}